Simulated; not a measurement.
{"formula": "Ca3GeO", "space_group": "Pm-3m", "property": "electric field gradients and quadrupole couplings", "method": {"name": "r²SCAN", "program": "dft", "known_error": "In our tests on 74 crystals, 83 quadrupole couplings of various elements lay typically 10% from the measured ones, and within 25% four times in five, though small ones can be far off."}, "notes": ["The gradients are for atoms at rest. Vzz is the tensor's principal value of largest size. A coupling is the size of eQVzz/h, for the isotope's tabulated quadrupole moment Q (Stone, IAEA, INDC(NDS)-0833, 2021).", "The remaining notes are on the crystal's structure and ground state.", "A measured crystal that otherwise matches it is reported with a distortion to a lower symmetry, which the calculated one lacks."], "caution": "The crystal's structure or ground state is in some doubt; see the notes after the results.", "values": {"sites": {"Ca": {"Vzz_1e21_V_per_m2": -3.9, "asymmetry": 0.0, "Vzz_axis": "along ⟨100⟩ (towards a neighbouring O)", "isotope": "43Ca", "quadrupole_coupling_size_MHz": 3.85, "highest_NQR_line_MHz": 0.825}, "Ge": {"Vzz_1e21_V_per_m2": 0.0}, "O": {"Vzz_1e21_V_per_m2": 0.0}}}, "structure": {"cell": {"a": 4.704}, "sites": [["Ca", "3c", 0, 0.5, 0.5], ["Ge", "1a", 0, 0, 0], ["O", "1b", 0.5, 0.5, 0.5]], "relaxed_in": "r²SCAN", "starting_structure": "a calculated one from the Materials Project"}, "ground_state": {"method": "r²SCAN", "program": "dft", "energy_above_hull_meV_per_atom": 0, "magnetic_order": "none"}, "notes_on_the_results": {"notes": ["The remaining notes are on the crystal's structure and ground state.", "In r²SCAN, a gap as narrow as this crystal's is often half the real one, or less."]}, "run_times": {"this_property": ["r²SCAN single point with electric field gradients (5 atoms, 500 k-points): 4 s on 4 vCPUs (AMD EPYC)."]}}